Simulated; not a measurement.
{"formula": "Tl3Ce2PrS6", "space_group": "C2/m", "property": "refractive index and optical absorption", "method": {"name": "r²SCAN+rVV10 by independent particles, moved to HSE06's gap, without excitons, local fields, phonons or spin–orbit coupling", "program": "our DFT code", "known_error": "We have no test on magnets or with 4f electrons held in the core, and in our tests on 54 other crystals with direct gaps over 1.2 eV, it missed the refractive index measured below the gap by 3% on average."}, "notes": ["Spin–orbit coupling, which is left out, splits a partly filled f shell, and may change the gap and this spectrum markedly.", "The onsets share the error of HSE06's gap. We have no test on such magnets, and in our tests on 44 magnetic insulators of 3d metals HSE06 missed the measured gap by 0.7 eV on average.", "Coordinates of k are in the reciprocal axes of the conventional cell.", "The remaining notes are on the crystal's structure and ground state.", "Pr is calculated as trivalent, with its 4f electrons held in the core, so their moment and levels are left out. Its PAW file is pslibrary's, regenerated with an added f projector that was set by agreement with VASP.", "r²SCAN leaves the 4f electron of trivalent Ce at the Fermi level, which can make an insulator a metal. A partly filled 4f shell has several states in r²SCAN, and a calculation can end in one that is up to 0.1 eV per atom above the lowest.", "r²SCAN+rVV10 can choose the wrong magnetic order, or give one to a crystal that really has none."], "caution": "The crystal's structure or ground state is in some doubt; see the notes after the results.", "values": {"refractive_index_at_long_wavelengths": 2.35, "electronic_permittivity": 5.52, "refractive_index_at_589_nm": 2.45, "birefringence_at_long_wavelengths": 0.001, "birefringence_at_589_nm": 0.009, "abbe_number": null, "onset_of_direct_absorption_at_1_per_μm_eV": 2.8, "onset_above_band_gap_eV": 0.39, "onset_of_direct_absorption_at_10_per_μm_eV": 4.96, "direct_absorption_at_589_nm_per_μm": 0, "efficiency_of_an_ideal_solar_cell_0.5_μm_thick_by_direct_absorption_percent": 5.2}, "structure": {"cell": {"a": 7.26, "b": 12.575, "c": 7.779, "beta": 108.13}, "sites": [["Tl", "2a", 0, 0, 0], ["Tl", "4g", 0, 0.3335, 0], ["Ce", "4h", 0, 0.1667, 0.5], ["Pr", "2d", 0, 0.5, 0.5], ["S", "4i", 0.2346, 0, 0.7072], ["S", "8j", 0.2363, 0.3328, 0.7074]], "relaxed_in": "r²SCAN+rVV10", "starting_structure": "a calculated one from the Alexandria database"}, "ground_state": {"method": "r²SCAN+rVV10", "program": "our DFT code", "energy_above_hull_meV_per_atom": 0, "magnetic_order_without_the_4f_moments_of_Pr": "ferromagnetic", "kind_of_order_is_decided_in_this_method": false}, "notes_on_the_results": {"notes": ["Every transition is moved up by 1.91 eV, which makes the least direct gap 2.74 eV, as in HSE06. The band gap in HSE06 is 2.41 eV, and without a phonon or the flip of a spin nothing is absorbed between the two.", "The transition across r²SCAN+rVV10's least direct gap, at a point near k = (0.17, 0, −0.3), is forbidden or nearly so: its Kane energy 2|p|²/m is under 0.01 eV. The first transition at that point whose mean Kane energy is 1 eV or more lies 2.56 eV higher.", "The polarisations' onsets lie close together: their spread, from where one reaches 1 per μm to where all do, is 0.08 eV.", "Up to 10 eV, the mean ε₂, smoothed by 0.1 eV, has peaks of 0.47 at 3.0 eV and 13 at 7.1 eV.", "The mean index rises by 0.0854 from 656 to 486 nm, for an Abbe number of 16.9, which doesn't count, since the crystal absorbs at or near those wavelengths.", "Sunlight (AM1.5G) offers 7.4 mA/cm² above the band gap of 2.41 eV, of which a film 500 nm thick on a mirror, with no reflection at its front, absorbs 2.7 by direct transitions. With only the radiative loss of a perfect absorber with that gap, a film's efficiency would be 5.2%. That is as uncertain as the absorption near the edge.", "The shift exceeds the gap that it corrects, so the strength of the absorption near the edge is uncertain. Where that absorption is strong, the index is uncertain too, even at long wavelengths. In a magnet one shift for all transitions is crude, and those within an ion's own shell, which colour many such crystals, are missing. With Tl, spin–orbit coupling could lower the edge by anything from almost nothing to about 1.2 eV, and no value from this spectrum is corrected for that. If p, d or f levels of Tl form a band edge, spin–orbit coupling mixes them, which can brighten a weak or forbidden transition, though not one that parity forbids. The 4f electrons of Pr are held in the core, so every transition from or to them is missing, and the real crystal can absorb light below these onsets. r²SCAN+rVV10 misplaces the f levels of Ce, so the transitions from or to them are unreliable.", "The remaining notes are on the crystal's structure and ground state.", "The magnetic order is undecided, since the lowest states are too close to rank with confidence.", "The gap depends on the order: in r²SCAN+rVV10 and on the same k-points, another state, with opposed spins and no net moment, has a gap that is 0.13 eV wider.", "Beside the open 4f shell of trivalent Ce, the gap in r²SCAN+rVV10 usually opens at the 4f levels, and one of this size was typically a third of HSE06's in our tests."]}, "run_times": {"this_property": ["Our DFT code, HSE06 single point with band energies (12 atoms, 3×3×3 k-mesh, bands at 8 k-points, spin-polarised): 6.7 min on 16 vCPUs (Intel Xeon).", "Our DFT code, r²SCAN+rVV10 single point with independent-particle optics, 2 runs (12 atoms, 5×5×5 k-mesh, spin-polarised): 1.7 min (1 k-point for the optics, 48 empty bands) and 7.6 min (90 empty bands, k·p interpolation between the k-points) on 16 vCPUs (Intel Xeon).", "Together these used 4.3 vCPU-hours."]}}